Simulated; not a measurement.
{"material": "VNi₃ on AlN(000-1)", "family": "contacts to nitride semiconductors", "design": {"semiconductor": "AlN", "face": "(000-1)", "contact": "VNi3"}, "name": "VNi₃ on AlN(000-1)", "semiconductor": "AlN", "semiconductor_face": "(000-1)", "contact": "VNi3", "contact_structure": "relaxed from COD 1537762", "contact_space_group": "I4/mmm", "spin": "none, so any magnetic order is left out", "terminating_element": null, "segregated_element": null, "method": "Periodic cells of alternating semiconductor and contact, each with two interfaces and its own orientation of the contact, which takes the strain. The learned potential PET-MAD chose each cell's endings and arrangement. Our DFT code then relaxed all but the semiconductor's middle in r²SCAN (PAW, 480 eV). A barrier joins r²SCAN's Fermi level to the bulk's HSE06 band edges through the electrostatic potential in that middle, with spin–orbit coupling in the valence edge. It is the named face's, and the interface energy is the mean of that face's and the opposite one's. The interface energy is against the bulk semiconductor and the strained contact, whose strain energy is the learned potential's, at the chemical potentials given, which are in the middle of any range that is left free, and against the pure element for any added atoms. That with no reservoir has each cell at the potentials that favour it least, of those that the two crystals allow. A relaxation has settled once its forces are under 0.12 eV/Å and the next step promises under 0.03 eV, or once they are under 0.35 eV/Å and two steps have gained under 0.03 eV.", "check_against_measurements": {"summary": "This method failed its comparison with measurements on such contacts. Against published electron barriers of 13 contacts on GaN and AlN, it was 1.16 eV off (root mean square), though studies of n-type and p-type layers differ by more than that among themselves. Within one study, the difference between two contacts was 1.00 eV off, which is worse than the 0.42 eV of predicting none. AlGaN₂, BN, most compounds and interface energies are unchecked. That comparison came before the search was made to favour stoichiometric faces, and a rerun of most of its cases was still worse than predicting none. The calculated gaps of GaN and AlN are 3.15 and 5.61 eV, against a measured 3.43 (Liu et al., MRS Proceedings) and 6.02 (Physical Review B 82, 075208, 2010). So these values are this method's, and aren't known to be a real contact's.", "properties": {}}, "notes": ["on this polar face the barrier is rough, as the potential's slope in the semiconductor's middle is followed in a straight line to the face", "every interface is clean and at 0 K; the search lets the outer 3 to 4 Å of each crystal mix, which for a reactive metal can take up most or all of the contact, as that may be only 11 Å thick", "the search is short and can miss the lowest arrangement, and the barriers have no image lowering or band bending", "the k-mesh is shifted to leave out the zone's centre, so states at a band's very edge aren't sampled; a negative barrier means that the Fermi level lies in the band, and its size is rough", "VASP supplied the band edges' small steps from the k-mesh to the true extrema, and the spin–orbit shift", "in choosing the cells, any more or less N than a stoichiometric face has was priced at whichever end of the semiconductor's range of chemical potentials favours it least", "the search could add or remove outer atoms, so the element that meets the contact needn't be the one that usually ends this face"], "electron_barrier_eV": 2.46, "hole_barrier_eV": 3.14, "hse06_band_gap_eV": 5.61, "interface_energy_J_per_m2": 2.8, "interface_energy_with_no_reservoir_J_per_m2": 2.88, "values_are": "means over the cells", "cells_without_a_result": 0, "barrier_standard_error_eV": 0.16, "barrier_standard_error_is": "from the 0.27 eV by which such a contact's cells usually scatter", "chemical_potentials_against_the_elements_eV": {"Al": -1.63, "N": -1.63, "V": -0.45, "Ni": -0.15}, "cells": [{"contact_face": "(103)", "contact_strains_percent": [2.8, -1.9], "area_angstrom2": 66.8, "formula": "Al72N72Ni54V20", "electron_barrier_eV": 2.49, "hole_barrier_eV": 3.11, "interface_energy_J_per_m2": 2.9, "rough_electron_barrier_at_the_opposite_face_eV": 2.75, "k_mesh": [4, 4, 1], "largest_force_eV_per_angstrom": 0.035, "relaxation_settled": true, "thickest_mixed_layer_angstrom": 0.0, "contact_atoms": 74, "contact_atoms_over_3.6_angstrom_from_the_semiconductors": 47, "structure_from_the_learned_potential": {"lattice_angstrom": [[6.212, 5.38, 0.0], [-6.212, 5.38, 0.0], [1.168, 0.46, 35.146]], "species": ["Ni", "Ni", "Ni", "Ni", "Ni", "Ni", "Ni", "Ni", "Ni", "V", "V", "V", "Ni", "Ni", "Ni", "Ni", "Ni", "Ni", "Ni", "Ni", "Ni", "Al", "Al", "Al", "Al", "Al", "Al", "Al", "Al", "N", "N", "N", "N", "N", "N", "N", "N", "Al", "Al", "Al", "Al", "Al", "Al", "Al", "Al", "N", "N", "N", "N", "N", "N", "N", "N", "Al", "Al", "Al", "Al", "Al", "Al", "Al", "Al", "N", "N", "N", "N", "N", "N", "N", "N", "Al", "Al", "Al", "Al", "Al", "Al", "Al", "Al", "N", "N", "N", "N", "N", "N", "N", "N", "Al", "Al", "Al", "Al", "Al", "Al", "Al", "Al", "N", "N", "N", "N", "N", "N", "N", "N", "Al", "Al", "Al", "Al", "Al", "Al", "Al", "Al", "N", "N", "N", "N", "N", "N", "N", "N", "Al", "Al", "Al", "Al", "Al", "Al", "Al", "Al", "N", "N", "N", "N", "N", "N", "N", "N", "Al", "Al", "Al", "Al", "Al", "Al", "Al", "Al", "N", "N", "N", "N", "N", "N", "N", "N", "Al", "Al", "Al", "Al", "Al", "Al", "Al", "Al", "N", "N", "N", "N", "N", "N", "N", "N", "V", "V", "Ni", "V", "V", "V", "Ni", "Ni", "Ni", "Ni", "Ni", "Ni", "Ni", "Ni", "V", "V", "V", "Ni", "Ni", "Ni", "Ni", "Ni", "Ni", "Ni", "Ni", "Ni", "V", "V", "V", "Ni", "Ni", "Ni", "Ni", "Ni", "Ni", "Ni", "Ni", "Ni", "V", "V", "V", "Ni", "Ni", "Ni", "Ni", "Ni", "Ni", "Ni", "Ni", "Ni", "V", "V", "V"], "cartesian_positions_angstrom": [[-0.265, 8.081, -14.839], [-0.253, 0.897, -14.836], [-0.22, 4.449, -14.837], [2.222, 4.46, -14.379], [-4.016, 6.263, -14.259], [2.076, 8.087, -14.147], [-1.611, 6.238, -13.956], [-1.701, 2.676, -13.846], [4.587, 4.514, -13.769], [0.764, 2.623, -13.325], [0.75, 9.979, -13.295], [0.705, 6.199, -13.218], [-2.938, 8.058, -12.893], [3.122, 6.298, -12.854], [-3.021, 4.472, -12.845], [-0.63, 4.26, -12.416], [-0.338, 8.147, -12.439], [-0.706, 1.006, -12.39], [1.802, 4.451, -12.12], [-4.438, 6.29, -11.869], [-1.707, 6.291, -11.724], [-1.526, 2.688, -10.374], [1.481, 8.048, -10.379], [1.54, 2.773, -10.279], [0.005, 0.001, -10.291], [0.067, 5.323, -10.282], [3.083, 5.416, -10.275], [-1.552, 8.109, -10.213], [-3.076, 5.294, -10.139], [-3.13, 3.497, -9.728], [-4.63, 6.293, -9.716], [4.656, 6.281, -9.711], [-1.523, 6.263, -9.656], [1.541, 6.309, -9.645], [0.006, 8.998, -9.65], [3.118, 3.62, -9.65], [-0.027, 3.556, -9.6], [-3.114, 3.542, -7.767], [4.657, 6.283, -7.763], [-4.656, 6.289, -7.752], [1.548, 6.286, -7.736], [-1.536, 6.274, -7.732], [0.01, 8.975, -7.733], [3.104, 3.601, -7.731], [-0.012, 3.58, -7.715], [-3.106, 5.36, -7.227], [0.005, 0.015, -7.192], [-1.55, 8.071, -7.183], [1.558, 2.687, -7.173], [3.109, 5.391, -7.174], [-1.564, 2.68, -7.166], [0.003, 5.379, -7.161], [1.548, 8.072, -7.162], [-3.106, 5.372, -5.279], [-1.552, 8.07, -5.263], [-1.557, 2.686, -5.258], [0.003, 5.379, -5.254], [1.554, 8.071, -5.256], [0.0, 0.005, -5.267], [1.556, 2.688, -5.259], [3.109, 5.385, -5.261], [-4.654, 6.272, -4.695], [3.107, 3.588, -4.689], [-3.107, 3.588, -4.686], [-1.558, 6.274, -4.695], [-0.002, 8.969, -4.69], [4.662, 6.275, -4.684], [-0.0, 3.582, -4.688], [1.554, 6.277, -4.683], [-4.659, 6.276, -2.781], [3.106, 3.586, -2.781], [-3.106, 3.586, -2.781], [-1.553, 6.276, -2.781], [0.0, 8.966, -2.781], [4.659, 6.276, -2.781], [0.0, 3.586, -2.781], [1.553, 6.276, -2.781], [-3.106, 5.38, -2.193], [-1.553, 8.069, -2.193], [-1.553, 2.69, -2.193], [0.0, 5.38, -2.193], [1.553, 8.069, -2.193], [0.0, 0.0, -2.193], [1.553, 2.69, -2.193], [3.106, 5.38, -2.193], [-3.106, 5.38, -0.294], [-1.553, 8.069, -0.294], [-1.553, 2.69, -0.294], [0.0, 5.38, -0.294], [1.553, 8.069, -0.294], [0.0, 0.0, -0.294], [1.553, 2.69, -0.294], [3.106, 5.38, -0.294], [-4.659, 6.276, 0.294], [3.106, 3.586, 0.294], [-3.106, 3.586, 0.294], [-1.553, 6.276, 0.294], [0.0, 8.966, 0.294], [4.659, 6.276, 0.294], [0.0, 3.586, 0.294], [1.553, 6.276, 0.294], [-4.659, 6.276, 2.193], [3.106, 3.586, 2.193], [-3.106, 3.586, 2.193], [-1.553, 6.276, 2.193], [0.0, 8.966, 2.193], [4.659, 6.276, 2.193], [0.0, 3.586, 2.193], [1.553, 6.276, 2.193], [-3.106, 5.38, 2.781], [-1.553, 8.069, 2.781], [-1.553, 2.69, 2.781], [0.0, 5.38, 2.781], [1.553, 8.069, 2.781], [0.0, 0.0, 2.781], [1.553, 2.69, 2.781], [3.106, 5.38, 2.781], [-3.107, 5.383, 4.676], [-1.549, 8.075, 4.667], [-1.552, 2.689, 4.668], [0.008, 5.377, 4.674], [1.553, 8.072, 4.669], [-0.004, -0.001, 4.676], [1.554, 2.688, 4.678], [3.106, 5.375, 4.673], [-4.669, 6.273, 5.281], [3.113, 3.582, 5.297], [-3.106, 3.583, 5.273], [-1.545, 6.285, 5.26], [0.001, 8.964, 5.298], [4.651, 6.276, 5.284], [-0.002, 3.58, 5.284], [1.562, 6.282, 5.282], [-1.528, 6.294, 7.131], [-3.099, 3.588, 7.152], [1.569, 6.292, 7.162], [4.632, 6.286, 7.166], [-4.684, 6.272, 7.168], [0.002, 3.567, 7.174], [-0.004, 8.968, 7.188], [3.115, 3.563, 7.19], [-3.084, 5.397, 7.688], [0.022, 5.385, 7.722], [1.56, 2.674, 7.783], [6.158, 5.383, 7.789], [3.098, 5.363, 7.804], [1.565, 8.088, 7.813], [-1.574, 2.69, 7.81], [-1.531, 8.056, 7.841], [-3.048, 5.45, 9.518], [0.045, 5.324, 9.565], [6.071, 5.422, 9.67], [3.077, 5.322, 9.673], [1.546, 2.61, 9.684], [1.587, 8.118, 9.702], [-1.582, 2.736, 9.723], [-1.474, 8.019, 9.758], [-4.685, 6.171, 10.118], [0.028, 3.56, 10.14], [3.121, 3.508, 10.284], [1.585, 6.317, 10.309], [-1.472, 6.183, 10.3], [-3.109, 3.745, 10.318], [0.046, 9.023, 10.368], [4.534, 6.329, 10.393], [-4.61, 4.844, 11.604], [0.305, 6.277, 11.94], [-0.009, 3.882, 12.02], [3.261, 6.62, 12.074], [-2.201, 4.895, 12.059], [3.257, 3.333, 12.193], [-0.376, 8.733, 12.371], [-0.39, 1.176, 12.495], [-4.053, 6.712, 12.978], [2.073, 8.423, 13.047], [1.878, 4.945, 13.211], [-1.737, 6.936, 13.396], [-1.775, 2.938, 13.437], [4.349, 4.96, 13.529], [0.697, 2.89, 14.012], [-5.588, 4.981, 14.034], [0.644, 6.931, 14.119], [-3.091, 4.917, 14.376], [-0.58, 4.909, 14.317], [3.046, 6.717, 14.581], [3.027, 3.137, 14.603], [-0.768, 8.628, 14.957], [-0.758, 1.3, 15.018], [1.621, 4.932, 15.586], [1.716, 8.592, 15.528], [-4.484, 6.666, 15.505], [-2.051, 6.647, 15.872], [4.019, 4.943, 16.024], [-2.076, 3.202, 15.902], [0.275, 6.761, 16.458], [0.279, 10.325, 16.472], [0.287, 3.102, 16.422], [2.681, 6.769, 16.984], [-3.472, 4.938, 16.924], [2.697, 3.102, 16.978], [-1.06, 4.92, 17.372], [-1.111, 8.521, 17.417], [-1.117, 1.365, 17.449], [1.305, 1.334, 17.916], [1.326, 4.928, 17.928], [1.288, 8.547, 17.936], [-2.481, 6.7, 18.389], [3.702, 4.942, 18.391], [-2.508, 3.161, 18.414], [-0.07, 6.715, 18.85], [-0.11, 10.333, 18.917], [-0.082, 3.143, 18.887], [-3.892, 4.945, 19.403], [2.343, 3.114, 19.395], [2.322, 6.747, 19.448], [4.708, 6.761, 19.893], [-1.489, 4.898, 19.871], [-1.465, 8.522, 19.856]]}, "structure_relaxed_in_r2scan": {"lattice_angstrom": [[6.212, 5.38, 0.0], [-6.212, 5.38, 0.0], [1.08, 0.484, 35.161]], "species": ["Ni", "Ni", "Ni", "Ni", "Ni", "Ni", "Ni", "Ni", "Ni", "V", "V", "V", "Ni", "Ni", "Ni", "Ni", "Ni", "Ni", "Ni", "Ni", "Ni", "Al", "Al", "Al", "Al", "Al", "Al", "Al", "Al", "N", "N", "N", "N", "N", "N", "N", "N", "Al", "Al", "Al", "Al", "Al", "Al", "Al", "Al", "N", "N", "N", "N", "N", "N", "N", "N", "Al", "Al", "Al", "Al", "Al", "Al", "Al", "Al", "N", "N", "N", "N", "N", "N", "N", "N", "Al", "Al", "Al", "Al", "Al", "Al", "Al", "Al", "N", "N", "N", "N", "N", "N", "N", "N", "Al", "Al", "Al", "Al", "Al", "Al", "Al", "Al", "N", "N", "N", "N", "N", "N", "N", "N", "Al", "Al", "Al", "Al", "Al", "Al", "Al", "Al", "N", "N", "N", "N", "N", "N", "N", "N", "Al", "Al", "Al", "Al", "Al", "Al", "Al", "Al", "N", "N", "N", "N", "N", "N", "N", "N", "Al", "Al", "Al", "Al", "Al", "Al", "Al", "Al", "N", "N", "N", "N", "N", "N", "N", "N", "Al", "Al", "Al", "Al", "Al", "Al", "Al", "Al", "N", "N", "N", "N", "N", "N", "N", "N", "V", "V", "Ni", "V", "V", "V", "Ni", "Ni", "Ni", "Ni", "Ni", "Ni", "Ni", "Ni", "V", "V", "V", "Ni", "Ni", "Ni", "Ni", "Ni", "Ni", "Ni", "Ni", "Ni", "V", "V", "V", "Ni", "Ni", "Ni", "Ni", "Ni", "Ni", "Ni", "Ni", "Ni", "V", "V", "V", "Ni", "Ni", "Ni", "Ni", "Ni", "Ni", "Ni", "Ni", "Ni", "V", "V", "V"], "cartesian_positions_angstrom": [[-0.216, 8.069, -14.853], [-0.187, 0.9, -14.833], [-0.159, 4.451, -14.85], [2.315, 4.464, -14.384], [-3.948, 6.259, -14.271], [2.132, 8.078, -14.104], [-1.549, 6.24, -13.951], [-1.674, 2.676, -13.849], [4.659, 4.496, -13.757], [0.805, 2.638, -13.318], [0.79, 9.99, -13.306], [0.789, 6.175, -13.239], [-2.882, 8.055, -12.912], [3.193, 6.267, -12.848], [-2.974, 4.492, -12.855], [-0.595, 4.292, -12.456], [-0.21, 8.094, -12.438], [-0.651, 1.015, -12.423], [1.821, 4.44, -12.124], [-4.409, 6.299, -11.892], [-1.717, 6.317, -11.717], [-1.516, 2.68, -10.377], [1.466, 8.046, -10.397], [1.541, 2.772, -10.304], [0.003, 0.031, -10.303], [0.082, 5.312, -10.308], [3.086, 5.434, -10.292], [-1.561, 8.12, -10.227], [-3.088, 5.277, -10.162], [-3.133, 3.486, -9.724], [-4.622, 6.293, -9.698], [4.654, 6.286, -9.676], [-1.525, 6.258, -9.665], [1.538, 6.314, -9.637], [-0.003, 9.017, -9.66], [3.114, 3.632, -9.644], [-0.024, 3.55, -9.592], [-3.115, 3.541, -7.792], [4.654, 6.284, -7.771], [-4.654, 6.289, -7.774], [1.544, 6.287, -7.755], [-1.539, 6.271, -7.765], [0.005, 8.98, -7.761], [3.1, 3.605, -7.751], [-0.015, 3.577, -7.73], [-3.105, 5.359, -7.214], [0.005, 0.016, -7.18], [-1.553, 8.07, -7.182], [1.558, 2.688, -7.163], [3.104, 5.392, -7.162], [-1.568, 2.683, -7.153], [-0.001, 5.378, -7.157], [1.542, 8.076, -7.16], [-3.107, 5.372, -5.29], [-1.555, 8.07, -5.275], [-1.561, 2.688, -5.264], [-0.001, 5.38, -5.265], [1.55, 8.073, -5.267], [-0.001, 0.005, -5.275], [1.555, 2.687, -5.266], [3.105, 5.384, -5.267], [-4.655, 6.272, -4.685], [3.106, 3.588, -4.681], [-3.109, 3.589, -4.678], [-1.559, 6.275, -4.686], [-0.005, 8.969, -4.682], [4.66, 6.275, -4.676], [-0.001, 3.584, -4.68], [1.551, 6.279, -4.676], [-4.659, 6.276, -2.781], [3.106, 3.586, -2.781], [-3.106, 3.586, -2.781], [-1.553, 6.276, -2.781], [0.0, 8.966, -2.781], [4.659, 6.276, -2.781], [0.0, 3.586, -2.781], [1.553, 6.276, -2.781], [-3.106, 5.38, -2.193], [-1.553, 8.069, -2.193], [-1.553, 2.69, -2.193], [0.0, 5.38, -2.193], [1.553, 8.069, -2.193], [0.0, 0.0, -2.193], [1.553, 2.69, -2.193], [3.106, 5.38, -2.193], [-3.106, 5.38, -0.294], [-1.553, 8.069, -0.294], [-1.553, 2.69, -0.294], [0.0, 5.38, -0.294], [1.553, 8.069, -0.294], [0.0, 0.0, -0.294], [1.553, 2.69, -0.294], [3.106, 5.38, -0.294], [-4.659, 6.276, 0.294], [3.106, 3.586, 0.294], [-3.106, 3.586, 0.294], [-1.553, 6.276, 0.294], [0.0, 8.966, 0.294], [4.659, 6.276, 0.294], [0.0, 3.586, 0.294], [1.553, 6.276, 0.294], [-4.659, 6.276, 2.193], [3.106, 3.586, 2.193], [-3.106, 3.586, 2.193], [-1.553, 6.276, 2.193], [0.0, 8.966, 2.193], [4.659, 6.276, 2.193], [0.0, 3.586, 2.193], [1.553, 6.276, 2.193], [-3.106, 5.38, 2.781], [-1.553, 8.069, 2.781], [-1.553, 2.69, 2.781], [0.0, 5.38, 2.781], [1.553, 8.069, 2.781], [0.0, 0.0, 2.781], [1.553, 2.69, 2.781], [3.106, 5.38, 2.781], [-3.11, 5.381, 4.686], [-1.55, 8.073, 4.673], [-1.554, 2.687, 4.676], [0.006, 5.375, 4.681], [1.551, 8.07, 4.676], [-0.007, -0.002, 4.685], [1.552, 2.684, 4.686], [3.106, 5.373, 4.68], [-4.671, 6.27, 5.274], [3.111, 3.579, 5.282], [-3.107, 3.581, 5.261], [-1.545, 6.284, 5.248], [-0.0, 8.962, 5.286], [4.649, 6.276, 5.275], [-0.002, 3.579, 5.274], [1.561, 6.281, 5.27], [-1.528, 6.291, 7.132], [-3.101, 3.582, 7.154], [1.566, 6.289, 7.165], [4.63, 6.281, 7.175], [-4.686, 6.268, 7.183], [0.002, 3.565, 7.18], [-0.007, 8.964, 7.194], [3.113, 3.559, 7.19], [-3.083, 5.391, 7.664], [0.019, 5.382, 7.705], [1.56, 2.673, 7.765], [6.159, 5.376, 7.769], [3.091, 5.358, 7.777], [1.563, 8.084, 7.792], [-1.572, 2.69, 7.782], [-1.538, 8.05, 7.818], [-3.038, 5.441, 9.508], [0.05, 5.319, 9.567], [6.064, 5.414, 9.677], [3.068, 5.324, 9.667], [1.551, 2.613, 9.692], [1.583, 8.119, 9.709], [-1.583, 2.734, 9.721], [-1.482, 8.014, 9.759], [-4.68, 6.169, 10.072], [0.029, 3.558, 10.127], [3.121, 3.511, 10.279], [1.577, 6.318, 10.291], [-1.469, 6.176, 10.269], [-3.106, 3.74, 10.288], [0.03, 9.008, 10.33], [4.524, 6.327, 10.326], [-4.57, 4.918, 11.606], [0.278, 6.305, 11.935], [0.023, 3.875, 12.01], [3.293, 6.627, 12.07], [-2.186, 4.943, 12.054], [3.277, 3.349, 12.209], [-0.319, 8.79, 12.368], [-0.319, 1.167, 12.573], [-4.05, 6.748, 13.023], [2.092, 8.473, 13.071], [1.88, 4.969, 13.183], [-1.73, 6.962, 13.406], [-1.763, 2.949, 13.428], [4.348, 4.97, 13.531], [0.7, 2.926, 14.035], [-5.56, 4.996, 14.069], [0.682, 6.952, 14.102], [-3.057, 4.943, 14.39], [-0.573, 4.939, 14.318], [3.06, 6.735, 14.574], [3.033, 3.165, 14.599], [-0.754, 8.643, 14.951], [-0.755, 1.314, 15.042], [1.646, 4.951, 15.573], [1.727, 8.617, 15.542], [-4.484, 6.689, 15.53], [-2.04, 6.681, 15.886], [4.037, 4.96, 16.031], [-2.071, 3.217, 15.916], [0.283, 6.778, 16.459], [0.279, 10.342, 16.495], [0.29, 3.132, 16.429], [2.692, 6.792, 16.983], [-3.475, 4.965, 16.936], [2.703, 3.117, 16.985], [-1.058, 4.944, 17.382], [-1.104, 8.533, 17.425], [-1.111, 1.391, 17.468], [1.298, 1.356, 17.94], [1.319, 4.951, 17.92], [1.293, 8.567, 17.95], [-2.486, 6.724, 18.387], [3.694, 4.956, 18.384], [-2.507, 3.187, 18.42], [-0.07, 6.736, 18.866], [-0.118, 10.35, 18.949], [-0.079, 3.165, 18.904], [-3.898, 4.96, 19.421], [2.334, 3.14, 19.404], [2.321, 6.768, 19.45], [4.685, 6.792, 19.889], [-1.515, 4.923, 19.87], [-1.496, 8.53, 19.849]]}}, {"contact_face": "(110)", "contact_strains_percent": [0.2, -5.2], "area_angstrom2": 66.8, "formula": "Al72N72Ni61V21", "electron_barrier_eV": 2.4, "hole_barrier_eV": 3.21, "interface_energy_J_per_m2": 2.7, "rough_electron_barrier_at_the_opposite_face_eV": 3.1, "k_mesh": [4, 4, 1], "largest_force_eV_per_angstrom": 0.036, "relaxation_settled": true, "thickest_mixed_layer_angstrom": 0.0, "contact_atoms": 82, "contact_atoms_over_3.6_angstrom_from_the_semiconductors": 55, "structure_from_the_learned_potential": {"lattice_angstrom": [[6.212, 5.38, 0.0], [-6.212, 5.38, 0.0], [-4.284, -1.672, 36.165]], "species": ["Ni", "Ni", "Ni", "Ni", "Ni", "Ni", "Ni", "Ni", "Ni", "V", "Ni", "V", "V", "Ni", "V", "Ni", "Ni", "Ni", "Ni", "Ni", "Ni", "Ni", "Ni", "Ni", "Ni", "Al", "Al", "Al", "Al", "Al", "Al", "Al", "Al", "N", "N", "N", "N", "N", "N", "N", "N", "Al", "Al", "Al", "Al", "Al", "Al", "Al", "Al", "N", "N", "N", "N", "N", "N", "N", "N", "Al", "Al", "Al", "Al", "Al", "Al", "Al", "Al", "N", "N", "N", "N", "N", "N", "N", "N", "Al", "Al", "Al", "Al", "Al", "Al", "Al", "Al", "N", "N", "N", "N", "N", "N", "N", "N", "Al", "Al", "Al", "Al", "Al", "Al", "Al", "Al", "N", "N", "N", "N", "N", "N", "N", "N", "Al", "Al", "Al", "Al", "Al", "Al", "Al", "Al", "N", "N", "N", "N", "N", "N", "N", "N", "Al", "Al", "Al", "Al", "Al", "Al", "Al", "Al", "N", "N", "N", "N", "N", "N", "N", "N", "Al", "Al", "Al", "Al", "Al", "Al", "Al", "Al", "N", "N", "N", "N", "N", "N", "N", "N", "Al", "Al", "Al", "Al", "Al", "Al", "Al", "Al", "N", "N", "N", "N", "N", "N", "N", "N", "V", "V", "V", "Ni", "V", "Ni", "V", "Ni", "Ni", "Ni", "Ni", "Ni", "Ni", "Ni", "Ni", "Ni", "Ni", "Ni", "Ni", "V", "V", "V", "Ni", "Ni", "V", "Ni", "Ni", "Ni", "Ni", "Ni", "Ni", "Ni", "Ni", "Ni", "Ni", "Ni", "Ni", "V", "V", "V", "V", "Ni", "Ni", "Ni", "Ni", "Ni", "Ni", "Ni", "Ni", "Ni", "Ni", "Ni", "Ni", "V", "V", "V", "V"], "cartesian_positions_angstrom": [[0.122, 2.252, -15.075], [3.243, 4.913, -15.071], [-3.756, 6.94, -15.041], [-2.21, 2.942, -15.037], [0.936, 5.616, -15.027], [1.682, 8.973, -15.002], [-1.4, 6.285, -14.99], [-0.638, 9.616, -14.994], [4.786, 6.297, -13.856], [-0.636, 4.287, -13.764], [1.696, 3.535, -13.764], [-2.181, 8.214, -13.7], [-5.334, 5.685, -13.676], [-2.99, 5.011, -13.672], [2.482, 6.955, -13.649], [0.15, 7.559, -13.563], [3.209, 4.849, -12.623], [1.69, 9.024, -12.554], [-2.206, 3.064, -12.533], [0.914, 5.469, -12.532], [-0.657, 9.598, -12.506], [0.136, 2.356, -12.494], [-3.758, 6.985, -12.466], [-1.438, 6.2, -12.273], [4.679, 6.316, -11.637], [-3.128, 5.382, -10.402], [-1.58, 8.101, -10.378], [1.535, 2.653, -10.327], [1.569, 8.094, -10.296], [0.029, 5.39, -10.261], [0.044, 10.696, -10.233], [3.051, 5.346, -10.203], [-1.528, 2.75, -10.154], [-1.558, 6.284, -9.759], [3.081, 3.552, -9.673], [-4.652, 6.245, -9.662], [-0.014, 8.917, -9.653], [1.552, 6.315, -9.652], [-3.104, 3.628, -9.648], [0.038, 3.613, -9.637], [4.662, 6.267, -9.637], [-1.561, 6.281, -7.787], [3.1, 3.567, -7.755], [-4.651, 6.27, -7.75], [-0.006, 8.95, -7.743], [-3.112, 3.607, -7.738], [1.55, 6.293, -7.736], [4.662, 6.27, -7.726], [0.018, 3.594, -7.729], [3.102, 5.371, -7.187], [-1.551, 2.694, -7.187], [0.002, 10.75, -7.179], [-0.008, 5.393, -7.186], [-1.559, 8.059, -7.181], [-3.096, 5.392, -7.171], [1.554, 2.68, -7.165], [1.557, 8.077, -7.163], [-3.101, 5.385, -5.264], [-1.554, 8.065, -5.268], [-1.552, 2.691, -5.267], [-0.004, 5.386, -5.269], [1.554, 8.072, -5.259], [0.004, -0.003, -5.265], [1.555, 2.687, -5.261], [3.104, 5.375, -5.268], [-4.659, 6.274, -4.683], [3.106, 3.585, -4.685], [-3.103, 3.588, -4.686], [-1.552, 6.277, -4.68], [-0.002, 8.964, -4.686], [4.658, 6.275, -4.692], [-0.001, 3.589, -4.69], [1.553, 6.275, -4.688], [-4.659, 6.276, -2.781], [3.106, 3.586, -2.781], [-3.106, 3.586, -2.781], [-1.553, 6.276, -2.781], [0.0, 8.966, -2.781], [4.659, 6.276, -2.781], [0.0, 3.586, -2.781], [1.553, 6.276, -2.781], [-3.106, 5.38, -2.193], [-1.553, 8.069, -2.193], [-1.553, 2.69, -2.193], [0.0, 5.38, -2.193], [1.553, 8.069, -2.193], [0.0, 0.0, -2.193], [1.553, 2.69, -2.193], [3.106, 5.38, -2.193], [-3.106, 5.38, -0.294], [-1.553, 8.069, -0.294], [-1.553, 2.69, -0.294], [0.0, 5.38, -0.294], [1.553, 8.069, -0.294], [0.0, 0.0, -0.294], [1.553, 2.69, -0.294], [3.106, 5.38, -0.294], [-4.659, 6.276, 0.294], [3.106, 3.586, 0.294], [-3.106, 3.586, 0.294], [-1.553, 6.276, 0.294], [0.0, 8.966, 0.294], [4.659, 6.276, 0.294], [0.0, 3.586, 0.294], [1.553, 6.276, 0.294], [-4.659, 6.276, 2.193], [3.106, 3.586, 2.193], [-3.106, 3.586, 2.193], [-1.553, 6.276, 2.193], [0.0, 8.966, 2.193], [4.659, 6.276, 2.193], [0.0, 3.586, 2.193], [1.553, 6.276, 2.193], [-3.106, 5.38, 2.781], [-1.553, 8.069, 2.781], [-1.553, 2.69, 2.781], [0.0, 5.38, 2.781], [1.553, 8.069, 2.781], [0.0, 0.0, 2.781], [1.553, 2.69, 2.781], [3.106, 5.38, 2.781], [-3.105, 5.388, 4.671], [-1.56, 8.072, 4.664], [-1.547, 2.688, 4.666], [-0.0, 5.373, 4.673], [1.554, 8.066, 4.677], [-0.002, 0.006, 4.669], [1.556, 2.692, 4.676], [3.113, 5.371, 4.672], [-4.665, 6.281, 5.287], [3.108, 3.582, 5.315], [-3.094, 3.591, 5.256], [-1.55, 6.286, 5.28], [-0.015, 8.97, 5.263], [4.657, 6.278, 5.293], [0.002, 3.577, 5.289], [1.561, 6.258, 5.265], [1.566, 6.236, 7.139], [-0.034, 8.973, 7.135], [-3.083, 3.601, 7.126], [-1.55, 6.292, 7.165], [-4.668, 6.293, 7.174], [0.003, 3.57, 7.179], [4.662, 6.284, 7.184], [3.114, 3.582, 7.22], [1.546, 8.068, 7.619], [-0.007, 5.37, 7.745], [-3.109, 5.394, 7.741], [-0.001, 10.747, 7.796], [-1.56, 2.696, 7.813], [3.133, 5.381, 7.829], [1.557, 2.694, 7.845], [-1.544, 8.066, 7.867], [1.544, 8.029, 9.415], [-0.02, 5.318, 9.613], [-3.156, 5.405, 9.601], [-0.003, 10.741, 9.673], [-1.568, 2.733, 9.725], [3.17, 5.418, 9.736], [1.532, 2.697, 9.767], [-1.539, 8.041, 9.798], [1.534, 6.292, 10.073], [-3.219, 3.6, 10.158], [-1.577, 6.193, 10.278], [0.092, 8.906, 10.319], [-0.01, 3.602, 10.329], [-4.689, 6.256, 10.28], [3.116, 3.622, 10.379], [4.738, 6.327, 10.368], [1.726, 9.226, 11.671], [1.108, 6.827, 11.833], [-1.746, 5.544, 12.134], [0.412, 4.423, 12.154], [-0.564, 1.332, 12.218], [-4.149, 6.118, 12.185], [3.01, 3.735, 12.314], [-0.619, 8.522, 12.368], [3.314, 7.422, 12.542], [4.381, 5.25, 13.52], [1.275, 2.588, 13.547], [-1.105, 3.275, 13.569], [-2.534, 7.271, 13.569], [-3.32, 4.182, 13.593], [2.057, 5.676, 13.568], [0.505, 10.224, 13.592], [-0.282, 6.459, 13.66], [1.312, 8.001, 14.494], [-0.316, 1.314, 14.841], [3.571, 7.302, 14.848], [-0.989, 8.656, 14.798], [-4.144, 6.03, 14.889], [-1.805, 5.273, 14.941], [2.871, 3.847, 14.886], [0.495, 4.505, 14.876], [-2.562, 7.301, 16.147], [2.055, 5.922, 16.068], [0.512, 10.011, 16.086], [-1.071, 3.25, 16.14], [-0.225, 6.652, 16.104], [4.387, 5.274, 16.1], [-3.403, 3.93, 16.105], [1.28, 2.577, 16.164], [0.504, 4.607, 17.371], [-1.027, 8.658, 17.374], [3.595, 7.282, 17.362], [-4.143, 5.946, 17.398], [1.289, 7.978, 17.295], [-0.276, 1.221, 17.367], [-1.818, 5.285, 17.377], [2.842, 3.938, 17.384], [-0.263, 6.641, 18.611], [4.387, 5.276, 18.627], [-3.369, 3.934, 18.62], [1.285, 2.574, 18.639], [2.057, 5.961, 18.609], [0.516, 9.985, 18.651], [-1.051, 3.242, 18.618], [-2.591, 7.306, 18.649], [2.824, 3.926, 19.908], [1.288, 7.982, 19.88], [-0.262, 1.232, 19.901], [-1.812, 5.286, 19.905], [3.61, 7.297, 19.911], [-4.14, 5.955, 19.963], [0.503, 4.601, 19.843], [-1.045, 8.643, 19.94]]}, "structure_relaxed_in_r2scan": {"lattice_angstrom": [[6.212, 5.38, 0.0], [-6.212, 5.38, 0.0], [-4.305, -1.681, 36.201]], "species": ["Ni", "Ni", "Ni", "Ni", "Ni", "Ni", "Ni", "Ni", "Ni", "V", "Ni", "V", "V", "Ni", "V", "Ni", "Ni", "Ni", "Ni", "Ni", "Ni", "Ni", "Ni", "Ni", "Ni", "Al", "Al", "Al", "Al", "Al", "Al", "Al", "Al", "N", "N", "N", "N", "N", "N", "N", "N", "Al", "Al", "Al", "Al", "Al", "Al", "Al", "Al", "N", "N", "N", "N", "N", "N", "N", "N", "Al", "Al", "Al", "Al", "Al", "Al", "Al", "Al", "N", "N", "N", "N", "N", "N", "N", "N", "Al", "Al", "Al", "Al", "Al", "Al", "Al", "Al", "N", "N", "N", "N", "N", "N", "N", "N", "Al", "Al", "Al", "Al", "Al", "Al", "Al", "Al", "N", "N", "N", "N", "N", "N", "N", "N", "Al", "Al", "Al", "Al", "Al", "Al", "Al", "Al", "N", "N", "N", "N", "N", "N", "N", "N", "Al", "Al", "Al", "Al", "Al", "Al", "Al", "Al", "N", "N", "N", "N", "N", "N", "N", "N", "Al", "Al", "Al", "Al", "Al", "Al", "Al", "Al", "N", "N", "N", "N", "N", "N", "N", "N", "Al", "Al", "Al", "Al", "Al", "Al", "Al", "Al", "N", "N", "N", "N", "N", "N", "N", "N", "V", "V", "V", "Ni", "V", "Ni", "V", "Ni", "Ni", "Ni", "Ni", "Ni", "Ni", "Ni", "Ni", "Ni", "Ni", "Ni", "Ni", "V", "V", "V", "Ni", "Ni", "V", "Ni", "Ni", "Ni", "Ni", "Ni", "Ni", "Ni", "Ni", "Ni", "Ni", "Ni", "Ni", "V", "V", "V", "V", "Ni", "Ni", "Ni", "Ni", "Ni", "Ni", "Ni", "Ni", "Ni", "Ni", "Ni", "Ni", "V", "V", "V", "V"], "cartesian_positions_angstrom": [[0.136, 2.246, -15.116], [3.258, 4.909, -15.11], [-3.741, 6.939, -15.077], [-2.2, 2.94, -15.076], [0.947, 5.61, -15.07], [1.693, 8.964, -15.031], [-1.389, 6.284, -15.037], [-0.623, 9.606, -15.027], [4.806, 6.291, -13.884], [-0.627, 4.285, -13.801], [1.696, 3.54, -13.785], [-2.168, 8.224, -13.742], [-5.311, 5.667, -13.695], [-2.99, 5.014, -13.686], [2.494, 6.942, -13.708], [0.178, 7.545, -13.602], [3.216, 4.839, -12.659], [1.708, 8.993, -12.578], [-2.198, 3.063, -12.577], [0.912, 5.468, -12.552], [-0.63, 9.58, -12.54], [0.158, 2.334, -12.539], [-3.726, 7.003, -12.484], [-1.415, 6.215, -12.388], [4.696, 6.313, -11.666], [-3.109, 5.399, -10.377], [-1.594, 8.081, -10.398], [1.532, 2.645, -10.337], [1.57, 8.099, -10.318], [0.01, 5.396, -10.286], [0.053, 10.693, -10.258], [3.044, 5.343, -10.244], [-1.529, 2.751, -10.188], [-1.557, 6.284, -9.708], [3.076, 3.553, -9.677], [-4.652, 6.242, -9.653], [-0.021, 8.916, -9.664], [1.551, 6.316, -9.665], [-3.1, 3.631, -9.651], [0.032, 3.614, -9.646], [4.658, 6.269, -9.647], [-1.558, 6.28, -7.788], [3.1, 3.569, -7.778], [-4.652, 6.268, -7.761], [-0.012, 8.95, -7.768], [-3.11, 3.606, -7.756], [1.55, 6.292, -7.764], [4.66, 6.271, -7.756], [0.015, 3.594, -7.751], [3.101, 5.373, -7.183], [-1.551, 2.692, -7.179], [-0.001, 10.75, -7.175], [-0.002, 5.391, -7.174], [-1.561, 8.063, -7.17], [-3.098, 5.389, -7.16], [1.552, 2.682, -7.163], [1.554, 8.079, -7.165], [-3.103, 5.383, -5.268], [-1.556, 8.067, -5.274], [-1.553, 2.69, -5.275], [-0.002, 5.385, -5.274], [1.553, 8.072, -5.27], [0.0, -0.004, -5.274], [1.553, 2.688, -5.27], [3.103, 5.376, -5.278], [-4.661, 6.274, -4.677], [3.105, 3.586, -4.678], [-3.104, 3.587, -4.678], [-1.552, 6.278, -4.673], [-0.002, 8.965, -4.678], [4.658, 6.275, -4.684], [-0.001, 3.588, -4.682], [1.554, 6.277, -4.681], [-4.659, 6.276, -2.781], [3.106, 3.586, -2.781], [-3.106, 3.586, -2.781], [-1.553, 6.276, -2.781], [0.0, 8.966, -2.781], [4.659, 6.276, -2.781], [0.0, 3.586, -2.781], [1.553, 6.276, -2.781], [-3.106, 5.38, -2.193], [-1.553, 8.069, -2.193], [-1.553, 2.69, -2.193], [0.0, 5.38, -2.193], [1.553, 8.069, -2.193], [0.0, 0.0, -2.193], [1.553, 2.69, -2.193], [3.106, 5.38, -2.193], [-3.106, 5.38, -0.294], [-1.553, 8.069, -0.294], [-1.553, 2.69, -0.294], [0.0, 5.38, -0.294], [1.553, 8.069, -0.294], [0.0, 0.0, -0.294], [1.553, 2.69, -0.294], [3.106, 5.38, -0.294], [-4.659, 6.276, 0.294], [3.106, 3.586, 0.294], [-3.106, 3.586, 0.294], [-1.553, 6.276, 0.294], [0.0, 8.966, 0.294], [4.659, 6.276, 0.294], [0.0, 3.586, 0.294], [1.553, 6.276, 0.294], [-4.659, 6.276, 2.193], [3.106, 3.586, 2.193], [-3.106, 3.586, 2.193], [-1.553, 6.276, 2.193], [0.0, 8.966, 2.193], [4.659, 6.276, 2.193], [0.0, 3.586, 2.193], [1.553, 6.276, 2.193], [-3.106, 5.38, 2.781], [-1.553, 8.069, 2.781], [-1.553, 2.69, 2.781], [0.0, 5.38, 2.781], [1.553, 8.069, 2.781], [0.0, 0.0, 2.781], [1.553, 2.69, 2.781], [3.106, 5.38, 2.781], [-3.106, 5.388, 4.679], [-1.559, 8.073, 4.671], [-1.547, 2.689, 4.674], [0.0, 5.375, 4.681], [1.553, 8.067, 4.686], [-0.003, 0.007, 4.677], [1.556, 2.694, 4.685], [3.113, 5.373, 4.679], [-4.664, 6.282, 5.278], [3.109, 3.585, 5.302], [-3.094, 3.592, 5.248], [-1.55, 6.288, 5.268], [-0.014, 8.972, 5.257], [4.658, 6.28, 5.284], [0.002, 3.581, 5.281], [1.562, 6.261, 5.26], [1.569, 6.24, 7.15], [-0.034, 8.973, 7.144], [-3.081, 3.597, 7.133], [-1.551, 6.293, 7.164], [-4.667, 6.294, 7.18], [0.005, 3.574, 7.186], [4.662, 6.286, 7.188], [3.114, 3.585, 7.22], [1.547, 8.07, 7.608], [-0.007, 5.378, 7.728], [-3.106, 5.389, 7.717], [-0.003, 10.751, 7.776], [-1.554, 2.696, 7.793], [3.134, 5.382, 7.816], [1.559, 2.698, 7.818], [-1.549, 8.066, 7.838], [1.549, 8.037, 9.422], [-0.018, 5.335, 9.613], [-3.149, 5.395, 9.594], [0.003, 10.745, 9.677], [-1.563, 2.738, 9.729], [3.17, 5.424, 9.751], [1.536, 2.697, 9.762], [-1.539, 8.039, 9.788], [1.538, 6.298, 10.065], [-3.21, 3.595, 10.136], [-1.582, 6.196, 10.256], [0.08, 8.911, 10.268], [-0.001, 3.617, 10.278], [-4.669, 6.261, 10.224], [3.12, 3.622, 10.361], [4.742, 6.336, 10.36], [1.716, 9.197, 11.684], [1.092, 6.839, 11.833], [-1.797, 5.563, 12.126], [0.38, 4.387, 12.122], [-0.609, 1.283, 12.246], [-4.187, 6.14, 12.161], [3.003, 3.722, 12.302], [-0.63, 8.526, 12.416], [3.303, 7.408, 12.543], [4.366, 5.227, 13.546], [1.268, 2.59, 13.561], [-1.115, 3.26, 13.582], [-2.544, 7.256, 13.577], [-3.317, 4.183, 13.556], [2.048, 5.636, 13.517], [0.493, 10.237, 13.564], [-0.305, 6.406, 13.623], [1.294, 7.985, 14.338], [-0.32, 1.306, 14.861], [3.554, 7.295, 14.846], [-0.994, 8.636, 14.804], [-4.147, 6.014, 14.864], [-1.818, 5.257, 14.965], [2.86, 3.834, 14.905], [0.488, 4.496, 14.872], [-2.567, 7.283, 16.146], [2.048, 5.912, 16.051], [0.5, 10.0, 16.074], [-1.087, 3.241, 16.139], [-0.223, 6.658, 16.085], [4.377, 5.263, 16.098], [-3.426, 3.9, 16.085], [1.274, 2.56, 16.171], [0.492, 4.592, 17.359], [-1.039, 8.646, 17.374], [3.588, 7.266, 17.361], [-4.146, 5.936, 17.39], [1.28, 7.966, 17.297], [-0.288, 1.212, 17.373], [-1.828, 5.273, 17.369], [2.84, 3.925, 17.384], [-0.274, 6.622, 18.606], [4.377, 5.263, 18.634], [-3.376, 3.922, 18.613], [1.277, 2.565, 18.649], [2.045, 5.94, 18.606], [0.508, 9.976, 18.637], [-1.057, 3.23, 18.623], [-2.599, 7.296, 18.661], [2.816, 3.922, 19.916], [1.279, 7.966, 19.867], [-0.269, 1.217, 19.898], [-1.819, 5.268, 19.9], [3.603, 7.281, 19.911], [-4.147, 5.937, 19.955], [0.496, 4.589, 19.855], [-1.054, 8.633, 19.946]]}}, {"contact_face": "(101)", "contact_strains_percent": [3.4, -6.7], "area_angstrom2": 66.8, "formula": "Al72N72Ni54V20", "electron_barrier_eV": 2.5, "hole_barrier_eV": 3.11, "interface_energy_J_per_m2": 2.79, "rough_electron_barrier_at_the_opposite_face_eV": 2.93, "k_mesh": [4, 4, 1], "largest_force_eV_per_angstrom": 0.063, "relaxation_settled": true, "thickest_mixed_layer_angstrom": 0.0, "contact_atoms": 74, "contact_atoms_over_3.6_angstrom_from_the_semiconductors": 46, "structure_from_the_learned_potential": {"lattice_angstrom": [[6.212, 0.0, 0.0], [0.0, 10.759, 0.0], [2.497, -1.702, 35.122]], "species": ["Ni", "Ni", "Ni", "Ni", "Ni", "Ni", "Ni", "Ni", "Ni", "Ni", "V", "V", "V", "V", "V", "Ni", "Ni", "Ni", "Ni", "Ni", "Ni", "Ni", "Ni", "Ni", "Al", "Al", "Al", "Al", "Al", "Al", "Al", "Al", "N", "N", "N", "N", "N", "N", "N", "N", "Al", "Al", "Al", "Al", "Al", "Al", "Al", "Al", "N", "N", "N", "N", "N", "N", "N", "N", "Al", "Al", "Al", "Al", "Al", "Al", "Al", "Al", "N", "N", "N", "N", "N", "N", "N", "N", "Al", "Al", "Al", "Al", "Al", "Al", "Al", "Al", "N", "N", "N", "N", "N", "N", "N", "N", "Al", "Al", "Al", "Al", "Al", "Al", "Al", "Al", "N", "N", "N", "N", "N", "N", "N", "N", "Al", "Al", "Al", "Al", "Al", "Al", "Al", "Al", "N", "N", "N", "N", "N", "N", "N", "N", "Al", "Al", "Al", "Al", "Al", "Al", "Al", "Al", "N", "N", "N", "N", "N", "N", "N", "N", "Al", "Al", "Al", "Al", "Al", "Al", "Al", "Al", "N", "N", "N", "N", "N", "N", "N", "N", "Al", "Al", "Al", "Al", "Al", "Al", "Al", "Al", "N", "N", "N", "N", "N", "N", "N", "N", "V", "Ni", "V", "V", "V", "V", "Ni", "Ni", "Ni", "Ni", "Ni", "Ni", "Ni", "Ni", "Ni", "Ni", "Ni", "Ni", "Ni", "Ni", "V", "V", "V", "V", "V", "Ni", "Ni", "Ni", "Ni", "Ni", "Ni", "Ni", "Ni", "Ni", "Ni", "Ni", "Ni", "Ni", "Ni", "Ni", "V", "V", "V", "V", "V", "Ni", "Ni", "Ni", "Ni", "Ni"], "cartesian_positions_angstrom": [[5.921, 3.088, -15.162], [2.175, 5.194, -15.149], [0.896, 9.489, -15.119], [4.696, 7.42, -15.106], [3.404, 0.895, -15.092], [4.44, 5.059, -14.367], [1.927, 2.809, -14.354], [5.704, 0.692, -14.336], [3.14, 9.285, -14.294], [0.72, 7.071, -14.305], [4.236, 2.622, -13.563], [2.984, 6.901, -13.478], [0.468, 4.759, -13.453], [5.345, 9.149, -13.396], [1.664, 0.37, -13.397], [2.671, 4.526, -12.786], [1.242, 8.792, -12.74], [4.022, 0.288, -12.716], [0.216, 2.349, -12.674], [5.191, 6.837, -12.639], [4.907, 4.342, -12.128], [2.576, 2.08, -12.116], [3.454, 8.771, -11.936], [1.352, 6.412, -11.9], [6.206, -0.002, -10.389], [3.144, 0.082, -10.374], [3.118, 5.337, -10.364], [4.657, 2.679, -10.314], [1.543, 8.157, -10.264], [4.768, 7.995, -10.233], [6.13, 5.342, -10.204], [1.479, 2.706, -10.141], [3.162, 8.991, -9.766], [1.528, 6.289, -9.758], [1.543, 0.865, -9.694], [4.702, 0.902, -9.68], [0.012, 9.002, -9.647], [3.083, 3.574, -9.643], [4.611, 6.249, -9.602], [6.174, 3.587, -9.574], [3.13, 8.979, -7.79], [1.55, 6.277, -7.774], [4.673, 0.9, -7.764], [1.554, 0.879, -7.757], [0.007, 8.987, -7.74], [3.104, 3.58, -7.73], [4.638, 6.268, -7.71], [6.193, 3.583, -7.684], [1.574, 8.073, -7.222], [3.116, 10.754, -7.198], [4.663, 8.076, -7.191], [0.004, 5.393, -7.171], [1.55, 2.674, -7.175], [3.082, 5.377, -7.169], [0.005, 0.006, -7.164], [4.646, 2.681, -7.148], [0.003, 5.386, -5.257], [1.562, 8.071, -5.282], [0.003, 0.002, -5.261], [1.554, 2.682, -5.261], [3.097, 5.379, -5.258], [4.659, 8.074, -5.27], [3.11, 10.756, -5.275], [4.653, 2.684, -5.25], [4.655, 6.278, -4.693], [6.217, 8.962, -4.696], [4.658, 0.891, -4.681], [6.212, 3.587, -4.69], [1.552, 6.284, -4.685], [3.107, 8.966, -4.692], [1.558, 0.892, -4.685], [3.101, 3.586, -4.681], [4.659, 6.276, -2.781], [6.212, 8.966, -2.781], [4.659, 0.897, -2.781], [6.212, 3.586, -2.781], [1.553, 6.276, -2.781], [3.106, 8.966, -2.781], [1.553, 0.897, -2.781], [3.106, 3.586, -2.781], [0.0, 5.38, -2.193], [1.553, 8.069, -2.193], [0.0, 0.0, -2.193], [1.553, 2.69, -2.193], [3.106, 5.38, -2.193], [4.659, 8.069, -2.193], [3.106, 10.759, -2.193], [4.659, 2.69, -2.193], [0.0, 5.38, -0.294], [1.553, 8.069, -0.294], [0.0, 0.0, -0.294], [1.553, 2.69, -0.294], [3.106, 5.38, -0.294], [4.659, 8.069, -0.294], [3.106, 10.759, -0.294], [4.659, 2.69, -0.294], [4.659, 6.276, 0.294], [6.212, 8.966, 0.294], [4.659, 0.897, 0.294], [6.212, 3.586, 0.294], [1.553, 6.276, 0.294], [3.106, 8.966, 0.294], [1.553, 0.897, 0.294], [3.106, 3.586, 0.294], [4.659, 6.276, 2.193], [6.212, 8.966, 2.193], [4.659, 0.897, 2.193], [6.212, 3.586, 2.193], [1.553, 6.276, 2.193], [3.106, 8.966, 2.193], [1.553, 0.897, 2.193], [3.106, 3.586, 2.193], [0.0, 5.38, 2.781], [1.553, 8.069, 2.781], [0.0, 0.0, 2.781], [1.553, 2.69, 2.781], [3.106, 5.38, 2.781], [4.659, 8.069, 2.781], [3.106, 10.759, 2.781], [4.659, 2.69, 2.781], [-0.002, 5.378, 4.666], [1.552, 8.076, 4.668], [0.006, 0.006, 4.677], [1.559, 2.681, 4.67], [3.105, 5.377, 4.669], [4.659, 8.077, 4.675], [3.104, 10.762, 4.681], [4.658, 2.68, 4.675], [4.656, 6.28, 5.264], [6.216, 8.977, 5.285], [4.661, 0.884, 5.295], [6.217, 3.576, 5.259], [1.55, 6.282, 5.26], [3.101, 8.971, 5.286], [1.554, 0.897, 5.32], [3.105, 3.58, 5.281], [0.013, 3.566, 7.129], [1.544, 6.278, 7.133], [4.647, 6.284, 7.142], [0.007, 8.994, 7.171], [3.106, 3.584, 7.168], [3.096, 8.977, 7.174], [4.666, 0.87, 7.186], [1.558, 0.901, 7.23], [6.205, 5.358, 7.706], [4.666, 8.091, 7.74], [4.677, 2.676, 7.741], [3.088, 5.385, 7.738], [1.541, 8.062, 7.784], [3.11, 10.751, 7.838], [1.551, 2.71, 7.836], [0.008, 0.006, 7.867], [6.153, 5.328, 9.552], [4.694, 2.606, 9.595], [4.684, 8.074, 9.603], [3.082, 5.388, 9.616], [1.518, 8.037, 9.658], [1.564, 2.77, 9.74], [3.146, 10.741, 9.749], [0.006, 0.042, 9.802], [4.647, 6.273, 10.045], [1.485, 6.212, 10.212], [3.215, 3.617, 10.218], [3.096, 8.886, 10.248], [0.01, 8.972, 10.315], [1.604, 0.949, 10.317], [4.653, 0.909, 10.34], [6.15, 3.611, 10.374], [4.363, 3.886, 11.852], [4.907, 6.585, 11.894], [0.998, 5.823, 12.05], [3.251, 8.295, 12.064], [1.969, 1.357, 12.149], [6.003, 8.599, 12.205], [4.311, 1.46, 12.298], [0.492, 3.357, 12.497], [3.081, 5.604, 12.923], [1.84, 9.896, 12.931], [4.282, 9.859, 13.415], [2.826, 3.203, 13.462], [0.195, 0.848, 13.478], [1.572, 7.503, 13.533], [5.361, 5.166, 13.652], [5.061, 2.842, 14.284], [4.029, 7.34, 14.283], [2.701, 0.84, 14.376], [1.374, 5.021, 14.395], [0.152, 9.334, 14.492], [1.076, 2.664, 15.012], [2.491, 9.195, 15.146], [6.131, 6.968, 15.176], [3.627, 4.862, 15.22], [4.877, 0.574, 15.244], [3.345, 2.524, 15.95], [5.856, 4.602, 15.976], [4.636, 8.945, 16.019], [2.185, 6.811, 15.916], [0.934, 0.357, 15.968], [5.641, 2.275, 16.756], [1.892, 4.392, 16.775], [0.697, 8.707, 16.788], [4.417, 6.568, 16.782], [3.162, 0.092, 16.81], [4.164, 4.173, 17.593], [0.461, 6.327, 17.578], [5.434, 10.635, 17.605], [2.924, 8.453, 17.608], [1.678, 2.027, 17.579], [2.683, 6.094, 18.381], [5.155, 8.266, 18.415], [3.921, 1.807, 18.368], [1.431, 10.411, 18.408], [0.192, 3.972, 18.403], [2.428, 3.749, 19.17], [4.918, 5.891, 19.199], [3.675, 10.181, 19.188], [1.158, 8.051, 19.206], [6.152, 1.601, 19.182]]}, "structure_relaxed_in_r2scan": {"lattice_angstrom": [[6.212, 0.0, 0.0], [0.0, 10.759, 0.0], [2.495, -1.706, 35.154]], "species": ["Ni", "Ni", "Ni", "Ni", "Ni", "Ni", "Ni", "Ni", "Ni", "Ni", "V", "V", "V", "V", "V", "Ni", "Ni", "Ni", "Ni", "Ni", "Ni", "Ni", "Ni", "Ni", "Al", "Al", "Al", "Al", "Al", "Al", "Al", "Al", "N", "N", "N", "N", "N", "N", "N", "N", "Al", "Al", "Al", "Al", "Al", "Al", "Al", "Al", "N", "N", "N", "N", "N", "N", "N", "N", "Al", "Al", "Al", "Al", "Al", "Al", "Al", "Al", "N", "N", "N", "N", "N", "N", "N", "N", "Al", "Al", "Al", "Al", "Al", "Al", "Al", "Al", "N", "N", "N", "N", "N", "N", "N", "N", "Al", "Al", "Al", "Al", "Al", "Al", "Al", "Al", "N", "N", "N", "N", "N", "N", "N", "N", "Al", "Al", "Al", "Al", "Al", "Al", "Al", "Al", "N", "N", "N", "N", "N", "N", "N", "N", "Al", "Al", "Al", "Al", "Al", "Al", "Al", "Al", "N", "N", "N", "N", "N", "N", "N", "N", "Al", "Al", "Al", "Al", "Al", "Al", "Al", "Al", "N", "N", "N", "N", "N", "N", "N", "N", "Al", "Al", "Al", "Al", "Al", "Al", "Al", "Al", "N", "N", "N", "N", "N", "N", "N", "N", "V", "Ni", "V", "V", "V", "V", "Ni", "Ni", "Ni", "Ni", "Ni", "Ni", "Ni", "Ni", "Ni", "Ni", "Ni", "Ni", "Ni", "Ni", "V", "V", "V", "V", "V", "Ni", "Ni", "Ni", "Ni", "Ni", "Ni", "Ni", "Ni", "Ni", "Ni", "Ni", "Ni", "Ni", "Ni", "Ni", "V", "V", "V", "V", "V", "Ni", "Ni", "Ni", "Ni", "Ni"], "cartesian_positions_angstrom": [[5.913, 3.083, -15.168], [2.169, 5.184, -15.176], [0.898, 9.473, -15.128], [4.704, 7.417, -15.134], [3.406, 0.888, -15.101], [4.436, 5.068, -14.399], [1.93, 2.802, -14.375], [5.709, 0.699, -14.325], [3.147, 9.266, -14.326], [0.718, 7.041, -14.328], [4.234, 2.615, -13.536], [2.97, 6.904, -13.484], [0.463, 4.737, -13.454], [5.343, 9.148, -13.404], [1.668, 0.359, -13.392], [2.667, 4.529, -12.804], [1.25, 8.783, -12.76], [3.992, 0.275, -12.74], [0.212, 2.399, -12.68], [5.159, 6.855, -12.673], [4.889, 4.393, -12.14], [2.564, 2.075, -12.128], [3.468, 8.77, -11.964], [1.32, 6.381, -11.927], [6.202, 0.001, -10.366], [3.145, 0.091, -10.386], [3.105, 5.334, -10.368], [4.66, 2.697, -10.348], [1.542, 8.162, -10.302], [4.758, 7.983, -10.256], [6.119, 5.329, -10.224], [1.473, 2.706, -10.168], [3.158, 8.997, -9.754], [1.524, 6.296, -9.755], [1.542, 0.865, -9.686], [4.701, 0.919, -9.679], [0.003, 8.996, -9.654], [3.079, 3.569, -9.641], [4.604, 6.245, -9.597], [6.18, 3.584, -9.56], [3.129, 8.978, -7.817], [1.548, 6.278, -7.803], [4.674, 0.906, -7.783], [1.556, 0.879, -7.773], [0.005, 8.982, -7.763], [3.103, 3.578, -7.75], [4.636, 6.267, -7.725], [6.196, 3.582, -7.697], [1.572, 8.073, -7.213], [3.119, 10.755, -7.192], [4.661, 8.075, -7.182], [0.003, 5.394, -7.162], [1.551, 2.671, -7.162], [3.078, 5.376, -7.163], [0.004, 0.003, -7.162], [4.645, 2.684, -7.14], [0.003, 5.388, -5.265], [1.561, 8.071, -5.292], [0.002, 0.001, -5.27], [1.555, 2.681, -5.266], [3.094, 5.379, -5.266], [4.658, 8.075, -5.278], [3.111, 10.756, -5.285], [4.652, 2.685, -5.256], [4.654, 6.279, -4.684], [6.217, 8.963, -4.688], [4.659, 0.892, -4.674], [6.212, 3.589, -4.681], [1.551, 6.286, -4.677], [3.107, 8.967, -4.684], [1.558, 0.891, -4.678], [3.101, 3.588, -4.673], [4.659, 6.276, -2.781], [6.212, 8.966, -2.781], [4.659, 0.897, -2.781], [6.212, 3.586, -2.781], [1.553, 6.276, -2.781], [3.106, 8.966, -2.781], [1.553, 0.897, -2.781], [3.106, 3.586, -2.781], [0.0, 5.38, -2.193], [1.553, 8.069, -2.193], [0.0, 0.0, -2.193], [1.553, 2.69, -2.193], [3.106, 5.38, -2.193], [4.659, 8.069, -2.193], [3.106, 10.759, -2.193], [4.659, 2.69, -2.193], [0.0, 5.38, -0.294], [1.553, 8.069, -0.294], [0.0, 0.0, -0.294], [1.553, 2.69, -0.294], [3.106, 5.38, -0.294], [4.659, 8.069, -0.294], [3.106, 10.759, -0.294], [4.659, 2.69, -0.294], [4.659, 6.276, 0.294], [6.212, 8.966, 0.294], [4.659, 0.897, 0.294], [6.212, 3.586, 0.294], [1.553, 6.276, 0.294], [3.106, 8.966, 0.294], [1.553, 0.897, 0.294], [3.106, 3.586, 0.294], [4.659, 6.276, 2.193], [6.212, 8.966, 2.193], [4.659, 0.897, 2.193], [6.212, 3.586, 2.193], [1.553, 6.276, 2.193], [3.106, 8.966, 2.193], [1.553, 0.897, 2.193], [3.106, 3.586, 2.193], [0.0, 5.38, 2.781], [1.553, 8.069, 2.781], [0.0, 0.0, 2.781], [1.553, 2.69, 2.781], [3.106, 5.38, 2.781], [4.659, 8.069, 2.781], [3.106, 10.759, 2.781], [4.659, 2.69, 2.781], [-0.003, 5.38, 4.675], [1.551, 8.076, 4.674], [0.006, 0.007, 4.683], [1.561, 2.684, 4.677], [3.105, 5.379, 4.677], [4.658, 8.079, 4.684], [3.103, 10.762, 4.688], [4.66, 2.681, 4.683], [4.656, 6.283, 5.257], [6.217, 8.98, 5.274], [4.661, 0.887, 5.288], [6.22, 3.578, 5.249], [1.55, 6.284, 5.251], [3.099, 8.972, 5.276], [1.555, 0.901, 5.309], [3.108, 3.583, 5.274], [0.018, 3.566, 7.132], [1.545, 6.278, 7.138], [4.648, 6.288, 7.151], [0.006, 8.998, 7.173], [3.112, 3.586, 7.177], [3.094, 8.98, 7.176], [4.668, 0.872, 7.195], [1.556, 0.904, 7.234], [6.205, 5.357, 7.681], [4.664, 8.098, 7.718], [4.683, 2.678, 7.727], [3.09, 5.387, 7.721], [1.54, 8.065, 7.765], [3.108, 10.754, 7.818], [1.559, 2.71, 7.817], [0.009, 0.008, 7.851], [6.148, 5.331, 9.543], [4.704, 2.613, 9.602], [4.676, 8.079, 9.599], [3.092, 5.399, 9.623], [1.511, 8.033, 9.659], [1.574, 2.781, 9.741], [3.142, 10.74, 9.747], [0.001, 0.038, 9.817], [4.656, 6.293, 10.013], [1.478, 6.209, 10.178], [3.225, 3.623, 10.19], [3.091, 8.89, 10.232], [-0.002, 8.966, 10.304], [1.601, 0.956, 10.304], [4.645, 0.911, 10.316], [6.165, 3.613, 10.338], [4.315, 3.886, 11.872], [4.884, 6.603, 11.876], [1.063, 5.76, 12.023], [3.206, 8.335, 12.076], [1.972, 1.291, 12.148], [6.022, 8.586, 12.207], [4.282, 1.439, 12.302], [0.465, 3.371, 12.525], [3.081, 5.603, 12.928], [1.799, 9.883, 12.972], [4.265, 9.83, 13.411], [2.814, 3.191, 13.442], [0.188, 0.886, 13.493], [1.524, 7.467, 13.529], [5.372, 5.236, 13.652], [5.048, 2.856, 14.287], [4.015, 7.35, 14.268], [2.692, 0.83, 14.38], [1.373, 4.99, 14.402], [0.13, 9.316, 14.498], [1.065, 2.648, 15.028], [2.48, 9.167, 15.171], [6.124, 6.982, 15.207], [3.632, 4.834, 15.212], [4.869, 0.555, 15.247], [3.343, 2.504, 15.957], [5.851, 4.612, 15.982], [4.625, 8.934, 16.035], [2.192, 6.783, 15.916], [0.926, 0.336, 15.972], [5.643, 2.268, 16.768], [1.889, 4.367, 16.779], [0.696, 8.689, 16.813], [4.421, 6.536, 16.808], [3.158, 0.074, 16.84], [4.164, 4.153, 17.602], [0.472, 6.318, 17.592], [5.436, 10.619, 17.617], [2.927, 8.42, 17.629], [1.681, 1.997, 17.594], [2.689, 6.073, 18.392], [5.154, 8.248, 18.434], [3.919, 1.787, 18.384], [1.43, 10.403, 18.441], [0.186, 3.959, 18.418], [2.422, 3.735, 19.165], [4.916, 5.872, 19.212], [3.675, 10.159, 19.208], [1.161, 8.056, 19.226], [6.148, 1.593, 19.199]]}}], "notes_on_the_results": {"notes": ["the search could add or remove atoms at the chemical potentials given, as if from a reservoir, and the interface energy includes what that gained; had the two crystals been their only source, with pure elements left over, the same cells would give 2.88 J/m², or less if those elements reacted in turn"]}, "run_times": ["structure search with the learned potential PET-MAD, 3 runs (218 to 226 atoms): 885 to 1,081 s each on 16 vCPUs (AMD EPYC, Intel Xeon).", "r²SCAN relaxation in our DFT code, 3 runs (218 to 226 atoms): 293 to 658 s each on 16 vCPUs (AMD EPYC, Intel Xeon).", "r²SCAN single point in our DFT code (218 atoms): 2,937 s on 16 vCPUs (AMD EPYC).", "r²SCAN single point in our DFT code, 2 runs (218 to 226 atoms): 258 to 379 s each on 16 vCPUs (AMD EPYC, Intel Xeon)."]}